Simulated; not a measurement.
{"formula": "LiPbYCl6", "space_group": "P-31c", "property": "refractive index and optical absorption", "method": {"name": "r²SCAN with spin–orbit coupling, by independent particles, with the shift that would give HSE06's gap without the coupling, and without excitons, local fields or phonons", "program": "dft", "known_error": "In our tests it missed 15 measured gaps of compounds of Tl, Pb or Bi by 0.4 eV on average, mostly too low, and eight refractive indices were 4% too high."}, "notes": ["Each transition is smeared by 0.1 eV, which limits how well an onset is placed.", "In our tests on five halides of Tl or Pb, HSE06's gap with the coupling was 0.4 to 1.0 eV narrower than the measured one.", "The remaining notes are on the crystal's structure and ground state.", "The gap of a halide in r²SCAN+rVV10 is typically 25 to 35% too narrow, by our tests.", "With spin–orbit coupling a gap in r²SCAN+rVV10 is usually too narrow, so it needn't be nearer the real one than the gap without."], "structure": {"cell": {"a": 6.656, "c": 12.399}, "sites": [["Li", "2c", "1/3", "2/3", 0.25], ["Pb", "2b", 0, 0, 0], ["Y", "2d", "2/3", "1/3", 0.25], ["Cl", "12i", 0.0091, 0.3633, 0.1313]], "relaxed_in": "r²SCAN+rVV10", "starting_structure": "a calculated one from the Alexandria database"}, "values": {"refractive_index_at_long_wavelengths": 1.89, "electronic_permittivity": 3.56, "refractive_index_at_589_nm": 1.94, "birefringence_at_long_wavelengths": 0.006, "birefringence_at_589_nm": 0.004, "abbe_number": 23, "onset_of_direct_absorption_at_1_per_μm_eV": 4.26, "onset_above_band_gap_eV": 0.08, "onset_of_direct_absorption_at_10_per_μm_eV": 4.49, "direct_absorption_at_589_nm_per_μm": 0, "efficiency_of_an_ideal_solar_cell_0.5_μm_thick_by_direct_absorption_percent": 0.0}, "ground_state": {"method": "r²SCAN+rVV10", "program": "dft", "energy_above_hull_meV_per_atom": 24, "magnetic_order": "none"}, "notes_on_the_results": {"notes": ["Every transition is moved up by 0.61 eV, which without the coupling would make the least direct gap 5.14 eV, as in HSE06. The coupling narrows r²SCAN's least direct gap by 0.91 eV, to 3.62 eV, which the shift makes 4.23 eV. It narrows r²SCAN's band gap by 0.77 eV, and the same change turns the 4.95 eV in HSE06 into 4.18 eV.", "The polarisations' onsets lie close together: their spread, from where one reaches 1 per μm to where all do, is 0.01 eV.", "Up to 11 eV, the mean ε₂, smoothed by 0.1 eV, has peaks of 2.7 at 4.8 eV, 4.1 at 5.8 eV and 5.3 at 6.9 eV.", "Without the coupling, by the same functional and shift, absorption would reach 1 per μm at 5.14 eV, which is 0.19 eV above its band gap of 4.95 eV; the spread between polarisations would be 0.10 eV; the index at 589 nm would be 1.91; the Abbe number would be 27.1; a film's efficiency would be 0.0%."]}, "run_times": {"this_property": ["r²SCAN single point, 2 runs (18 atoms): 14 s (32 k-points) and 15 s (108 k-points) on 4 vCPUs (Intel Xeon).", "r²SCAN single point with band energies (18 atoms, 32 k-points, bands at 30 k-points): 11 s on 16 vCPUs (Intel Xeon).", "r²SCAN single point with band energies (18 atoms, 32 k-points, bands at 17 k-points): 12 s on 4 vCPUs (Intel Xeon).", "HSE06 single point with band energies (18 atoms, 12 k-points, bands at 5 k-points): 25 s on 16 vCPUs (Intel Xeon).", "r²SCAN+SOC single point with band energies (18 atoms, 32 k-points, with a search for the band edges over many further k-points): 7 s on 16 vCPUs (AMD EPYC).", "r²SCAN+SOC single point with independent-particle optics (18 atoms, 75 k-points, 2,025-point k-mesh for the optics, 332 bands): 16 min on 16 vCPUs (Intel Xeon).", "r²SCAN single point with independent-particle optics (18 atoms, 75 k-points, 2,025-point k-mesh for the optics, 166 bands): 1.7 min on 16 vCPUs (Intel Xeon).", "r²SCAN single point with independent-particle optics (18 atoms, 48 k-points, 166 bands, k·p interpolation between the k-points): 99 s on 4 vCPUs (Intel Xeon).", "Together these used 5.1 vCPU-hours."]}}